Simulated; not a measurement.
{"material": "amorphous La₀.₉Mg₀.₁O₁.₄₅ on GaN", "family": "amorphous insulators on GaN and silicon carbide", "design": {"channel": "GaN", "host": "La", "guest": "Mg", "share": 0.1, "nitrogen": 0}, "what": "band alignment of amorphous La₀.₉Mg₀.₁O₁.₄₅ on GaN(0001)", "method": "The line-up is the mean of 10 stacks in r²SCAN, and the insulator's edges are the median of 6 vibrating cells in dielectric-dependent PBE0. All were quenched with the learned potential PET-MAD. The channel's edges are HSE06's, with spin–orbit coupling. The code is our DFT code, but for the channel's lattice and spin–orbit shift and the permittivity, which are VASP's. The interfaces are abrupt, with no interlayer. A stack has a gap if r²SCAN gives it over 0.3 eV at its one k-point. The others are averaged in, and the barriers are unsound if they are the majority. The optical permittivity is from r²SCAN in VASP.", "check_against_measurements": {"summary": "Barriers for holes were compared with 18 photoemission values from three groups, mostly of simple oxides on GaN. A change of insulator within one group's values was 0.63 eV off, against 1.03 eV for predicting no change, but among the metal oxides alone it was hardly better than predicting no change. Barriers for electrons failed the same check (1.6 eV off, no better than no change), and oxynitrides, the interface's own dipole and the other properties are unchecked.", "properties": {"barrier for holes": {"bar": "missed, with an error in a change of 0.63 eV, where 0.5 was allowed and predicting no change gives 1.03", "least_change_taken_as_resolved": "0.65 eV"}}, "failed": {"barrier for electrons": "an error in a change of 1.63 eV, against a bar of 0.50 and 1.60 for predicting no change"}}, "known_limit": "Against 12 measured cases on GaN and SiC, ten of this method's conduction edges were within about 0.8 eV, as often high as low. MgO's was about 3 eV too low, and that of an oxide of Al and Ti 1.5 eV too high. So a change in the barrier for electrons between insulators was no better than predicting none.", "caveats": ["By our own rule, a cell is partly crystallised if its cations' strongest Bragg peak is over half a perfect crystal's. Glassy ones have 0.15 to 0.4 of it, and some lie between.", "The hybrid's gaps of these glasses can miss those of real films by about 2 eV either way. Silica's is 9.9 eV against a measured 8.9 (Afanas'ev and Stesmans, 2000), and MgO's barriers on GaN are 2.3 eV for holes and 0.1 for electrons, against a measured 1.2 and 2.8 (Supardan and colleagues, 2019)."], "against_photoemission": "This very pair wasn't compared. In the check's La₂O₃ on GaN, the barrier for holes is 0.97 eV below one group's measured value. This design may miss by another amount.", "percent_of_stacks_with_a_gap": 100.0, "channel_gap_ev": 3.154, "values": {"electron_barrier_ev": 1.799, "hole_barrier_ev": 0.209, "insulator_gap_ev": 5.163, "density_g_cm3": 5.86, "optical_permittivity": 4.126}, "standard_errors_of_sampling": {"electron_barrier_ev": 0.075, "hole_barrier_ev": 0.077, "insulator_gap_ev": 0.08, "density_g_cm3": 0.035, "optical_permittivity": 0.031}, "partly_crystallised_but_counted_with_the_rest": {"stacks": "1 of 10", "cells_of_the_glass": "2 of 6"}, "definitions": "The barrier for holes is the channel's valence edge less the insulator's, and that for electrons is the insulator's conduction edge less the channel's. By our own rule, the glass's valence edge passes over one filled level for every 20 anions, which in oxides usually puts it 0.2 to 0.7 eV under the highest, and with nitrogen can put it further. Its conduction edge passes over up to as many empty levels that are spread over fewer than ten atoms.", "run_times": ["r²SCAN and HSE06 on the channel's crystal in our DFT code (4 atoms): 11 s on 16 vCPUs (Intel Xeon).", "melt, quench and vibrations of the glass with PET-MAD, 6 runs (93 atoms): 1,306 to 1,490 s each on 4 vCPUs (AMD EPYC, Intel Xeon).", "r²SCAN relaxation of the glass in our DFT code, 6 runs (93 atoms): 139 to 777 s each on 16 vCPUs (AMD EPYC).", "levels of the glass in our DFT code, once with HSE06 and twice with dielectric-dependent PBE0, 6 runs (93 atoms): 249 to 1,548 s each on 16 vCPUs (AMD EPYC, Intel Xeon).", "melt and quench of the insulator on the channel with PET-MAD, 10 runs (275 atoms): 1,322 to 2,074 s each on 16 vCPUs (AMD EPYC).", "r²SCAN relaxation of the stack in our DFT code, 10 runs (365 atoms): 658 to 1,052 s each on 16 vCPUs (AMD EPYC, Intel Xeon)."]}